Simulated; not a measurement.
{"formula": "Sr2Ag", "space_group": "Pnma", "property": "Bader charges", "method": {"name": "r²SCAN, with Bader's analysis of the density", "program": "our DFT code", "known_error": "In our tests on over 100 crystals, our DFT code's and VASP's mean charges of an element differed by 0.01 e in the median, and by about 0.3 e at most, in perchlorates, where our DFT code's match a calculation with all the electrons."}, "notes": ["Sites are numbered by element in the order of the structure's list, and are given only where an element's atoms differ by 0.05 e or more.", "A Bader charge is not an oxidation state: in a salt it's usually smaller, and in an alloy it also counts how the atoms share the space.", "Our own script averages the atoms' charges, and gives any maximum of the density on a bond between two like atoms of a non-metal or metalloid to those atoms.", "Electrons between the atoms, as in an electride, count as an atom's unless the density has a maximum there."], "values": {"mean_charges_e": {"Sr": 1.06, "Ag": -2.13}, "charges_of_unlike_sites_e": {"Sr1": 1.11, "Sr2": 1.02}, "mean_basin_volumes_Å3": {"Sr": 29.1, "Ag": 57.0}}, "structure": {"cell": {"a": 9.047, "b": 4.427, "c": 11.51}, "sites": [["Sr", "4c", 0.0099, 0.25, 0.1882], ["Sr", "4c", 0.3272, 0.25, 0.9545], ["Ag", "4c", 0.1993, 0.25, 0.6671]], "relaxed_in": "r²SCAN", "starting_structure": "a calculated one from the Alexandria database"}, "ground_state": {"method": "r²SCAN", "program": "our DFT code", "energy_above_hull_meV_per_atom": 20, "magnetic_order": "none"}, "notes_on_the_results": {"notes": ["The remaining notes are on the crystal's structure and ground state.", "Another structure of this formula, one from Alexandria in space group C2/m, lies 12 meV per atom below the crystal."]}, "run_times": {"this_property": ["Our DFT code, r²SCAN single point with Bader charges (12 atoms, 192 k-points): 19 s on 16 vCPUs (Intel Xeon)."]}}